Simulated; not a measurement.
{"formula": "LaIr2Si2", "space_group": "I4/mmm", "property": "shifts of the vibrations at Γ with pressure", "method": {"name": "harmonic modes at Γ, from force constants by perturbation theory in r²SCAN, in cells with 2% less and more volume, with the shape and atoms relaxed", "program": "The DFT code, with our own scripts for the modes and their slopes", "known_error": "In our only test on a metal, Sb, the slope was nearly twice the measured one, while in 14 insulators without moments, half of 62 measured slopes, all under 10 cm⁻¹ per GPa, were met within 0.4."}, "notes": ["A Grüneisen parameter is −d ln ν/d ln V, and a slope is that times the frequency over the bulk modulus, both at zero pressure and 0 K.", "In our tests, two codes' Grüneisen parameters differed by up to 0.15 for lines above 170 cm⁻¹, and mostly by up to 0.4 for those from 90 to 150, and none under 90 was compared. For a line near 90 cm⁻¹ that pressure softens fast, they were −5.9 and −4.4.", "In our tests on 20 non-magnetic metals in r²SCAN, 1.5 times the k-points along each axis changed the highest line's Grüneisen parameter by 3% or less in 18, and by 10 and 14% in the other two.", "The k-points can move a metal's low modes far: in our tests a denser mesh raised one by half in one metal, and made a large imaginary one real in another.", "The values leave out spin–orbit coupling."], "caution": "Some of these results are doubtful; see the notes after them.", "structure": {"cell": {"a": 4.127, "c": 10.37}, "sites": [["La", "2a", 0, 0, 0], ["Ir", "4d", 0, 0.5, 0.25], ["Si", "4e", 0, 0, 0.3704]], "relaxed_in": "r²SCAN", "starting_structure": "a measured one from the Crystallography Open Database"}, "values": {"highest_mode_slope_cm-1_per_GPa": 4.2, "highest_mode_gruneisen_parameter": 1.51, "least_gruneisen_parameter_of_modes_from_50_cm-1": 0.8, "modes": [{"frequency_cm-1": 115, "symmetry": "Eu", "allowed_in": "infrared", "gruneisen_parameter": 2.0, "slope_cm-1_per_GPa": 1.5, "kinetic_energy_and_motion": "La 74%, Ir 26%"}, {"frequency_cm-1": 120, "symmetry": "B1g", "allowed_in": "Raman", "gruneisen_parameter": 0.8, "slope_cm-1_per_GPa": 0.6, "kinetic_energy_and_motion": "Ir 100%"}, {"frequency_cm-1": 143, "symmetry": "A2u", "allowed_in": "infrared", "gruneisen_parameter": 2.2, "slope_cm-1_per_GPa": 2.1, "kinetic_energy_and_motion": "La 75%, Ir 24%"}, {"frequency_cm-1": 171, "symmetry": "Eg", "allowed_in": "Raman", "gruneisen_parameter": 1.0, "slope_cm-1_per_GPa": 1.1, "kinetic_energy_and_motion": "Ir 92%"}, {"frequency_cm-1": 323, "symmetry": "A2u", "allowed_in": "infrared", "gruneisen_parameter": 1.11, "slope_cm-1_per_GPa": 2.4, "kinetic_energy_and_motion": "Si 90%; stretches Ir–Si"}, {"frequency_cm-1": 335, "symmetry": "Eu", "allowed_in": "infrared", "gruneisen_parameter": 1.25, "slope_cm-1_per_GPa": 2.8, "kinetic_energy_and_motion": "Si 90%; stretches Ir–Si"}, {"frequency_cm-1": 358, "symmetry": "Eg", "allowed_in": "Raman", "gruneisen_parameter": 1.11, "slope_cm-1_per_GPa": 2.7, "kinetic_energy_and_motion": "Si 92%; stretches Ir–Si"}, {"frequency_cm-1": 408, "symmetry": "A1g", "allowed_in": "Raman", "gruneisen_parameter": 1.51, "slope_cm-1_per_GPa": 4.2, "kinetic_energy_and_motion": "Si 100%; stretches Ir–Si"}], "bulk_modulus_GPa": 149, "percent_change_of_axes_for_1_percent_of_volume": {"a": 0.21, "c": 0.57}}, "ground_state": {"method": "r²SCAN", "program": "dft", "energy_above_hull_meV_per_atom": 0, "magnetic_order": "none"}, "notes_on_the_results": {"notes": ["If it's really a metal, free electrons largely hide the infrared lines.", "A separate calculation of its harmonic spectrum, by frozen waves, found no imaginary mode at its own wavevectors."]}, "run_times": {"this_property": ["r²SCAN relaxation in a fixed cell, 5 runs (5 atoms, 972 k-points): from 13 s (2 steps) to 18 s (3 steps) on 4 vCPUs (AMD EPYC), summing to 74 s.", "r²SCAN DFPT Γ-point phonons with their ground state, 3 runs (5 atoms, 972 k-points): 74 to 93 s each on 16 vCPUs (AMD EPYC), summing to 4.2 min.", "Together these used 72 vCPU-minutes."]}}